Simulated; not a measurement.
{"formula": "BeSiAs2", "space_group": "I-42d", "property": "spin–orbit splittings at the band edges", "method": {"name": "r²SCAN with spin–orbit coupling", "program": "dft", "known_error": "In our tests on 11 semiconductors with no atom heavier than tellurium, r²SCAN's split-off energies were typically 5% under the measured ones (in Carrier and Wei, arXiv:cond-mat/0403409), while its gaps are usually too narrow, and its spin splittings have had only one test against measurement (Sakano et al., arXiv:1205.3005)."}, "notes": ["The bands, and so the gap, were made self-consistent with spin–orbit coupling, with no atom moved.", "Coordinates of k are in the reciprocal axes of the conventional cell.", "The remaining notes are on the crystal's structure and ground state.", "The gap in r²SCAN is typically 20 to 30% too narrow, by our tests."], "structure": {"cell": {"a": 5.334, "c": 10.645}, "sites": [["Be", "4a", 0, 0, 0], ["Si", "4b", 0, 0, 0.5], ["As", "8d", 0.2331, 0.25, 0.125]], "relaxed_in": "r²SCAN", "starting_structure": "a calculated one from the Materials Project"}, "values": {"r²SCAN_gap_without_the_coupling_eV": 1.32, "r²SCAN_gap_with_the_coupling_eV": 1.23, "valence_top_at": "Γ", "conduction_bottom_at": "near k = (0.09, 0, 1)", "valence_split_off_energy_eV": 0.29, "valence_spin_splitting_meV": 0, "valence_spin_splitting_coefficient_α_eV_Å": "under 0.05", "conduction_spin_splitting_meV": 11}, "ground_state": {"method": "r²SCAN", "program": "dft", "energy_above_hull_meV_per_atom": 0, "magnetic_order": "none"}, "notes_on_the_results": {"notes": ["Without the coupling, the valence edge at Γ has three levels within 14 meV. With it, the second pair of levels there lies 8.2 meV lower than the first, and the third 293 meV lower. That fits one threefold level which the crystal field has split, with a split-off energy of 289 meV, though the levels' orbitals weren't examined.", "Without the coupling, the conduction edge isn't a threefold level that lies clear of the other bands, so it gets no split-off energy.", "Spins at the valence edge: the band's two branches lie within 1 meV of each other. Near Γ they have no splitting that is linear in k, or one with a coefficient under 0.05 eV Å.", "Spins at the conduction edge: the band's two branches lie 11 meV apart. The edge lies 0.110 Å⁻¹ from the zone-boundary point k = (0, 0, 1), where time reversal makes them meet, and 44 meV lower than the band there. That is more than the splitting, so the edge has been moved by something else, and no Rashba coefficient describes it."]}, "run_times": {"this_property": ["r²SCAN+SOC single point with band energies (8 atoms, 75 k-points, with a search for the band edges): 22 s on 16 vCPUs (AMD EPYC)."]}}